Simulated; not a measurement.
{"formula": "Ta4C2SbAs", "space_group": "P-6m2", "property": "plasma frequency and Fermi velocity", "method": {"name": "r²SCAN", "program": "The DFT code and BoltzTraP2 26.3.1", "known_error": "In our tests on 28 metals, its plasma frequencies missed the measured ones by 13% in the median and were mostly too high, most of all in the magnets Fe and FeSn, at 1.7 and 2.6 times the measured."}, "notes": ["BoltzTraP2 interpolated the bands from 375 irreducible k-points. The sums over the Fermi surface are at 300 K, without spin–orbit coupling. The plasma frequency is Drude's, unscreened. All electrons are taken to have one mean free path λ, which isn't calculated. Correlations that make electrons heavier are left out."], "values": {"plasma_frequency_eV": 4.64, "rms_fermi_velocity_1e5_m_per_s": 5.23, "resistivity_times_mean_free_path_1e-16_ohm_m2": 13.8, "lowest_plasma_frequency_eV": 4.6, "highest_plasma_frequency_eV": 4.72, "resistivity_times_mean_free_path_along_best_axis_1e-16_ohm_m2": 13.8, "resistivity_times_mean_free_path_along_worst_axis_1e-16_ohm_m2": 13.8}, "structure": {"cell": {"a": 3.348, "c": 12.339}, "sites": [["Ta", "2g", 0, 0, 0.352], ["Ta", "2h", "1/3", "2/3", 0.1745], ["C", "2i", "2/3", "1/3", 0.2605], ["Sb", "1a", 0, 0, 0], ["As", "1d", "1/3", "2/3", 0.5]], "relaxed_in": "r²SCAN", "starting_structure": "a calculated one from the Open Quantum Materials Database"}, "ground_state": {"method": "r²SCAN", "program": "dft", "energy_above_hull_meV_per_atom": 93, "magnetic_order": "none"}, "notes_on_the_results": {"notes": ["The plasma frequency is 4.60 eV in the ab plane and 4.72 along c, with a root mean square of 4.64. On their own k-mesh, these sums have 0.45 states per eV and atom at the Fermi level."]}, "run_times": {"this_property": ["r²SCAN single point with band energies, 2 runs (8 atoms, 576 k-points): 20 s (bands at 72 k-points) and 27 s (bands at 176 k-points) on 4 vCPUs.", "r²SCAN single point with band energies, 3 runs (8 atoms, 576 k-points): from 12 s (bands at 375 k-points) to 19 s (bands at 320 k-points) on 16 vCPUs (AMD EPYC), summing to 50 s.", "BoltzTraP2, band interpolation and Boltzmann transport, 3 runs (8 atoms, 4 bands): from 9 s (72 irreducible k-points) to 10 s (375 irreducible k-points) on 4 vCPUs (AMD EPYC), summing to 29 s.", "Together these used 18 vCPU-minutes."]}}